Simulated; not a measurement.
{"formula": "C13H9ClO4", "space_group": "P2_1", "property": "effective masses", "method": {"name": "r²SCAN+rVV10 without spin–orbit coupling or phonons, as the bare bands' conductivity masses, averaged over each edge's carriers at 300 K", "program": "The DFT code and BoltzTraP2 26.3.1"}, "notes": ["A carrier's mass is the harmonic mean over directions.", "The distance to the next band is the least at one k-point, among the states within 0.1 eV of the edge.", "Values are capped at 50 mₑ. A heavier mass is only rough, and the interpolation's noise can make it far too light.", "Coordinates of k are in the reciprocal axes of the conventional cell.", "The remaining notes are on the crystal's structure and ground state.", "In a crystal of molecules, the gap in r²SCAN+rVV10 was typically 35 to 45% narrower than by G₀W₀ in our tests."], "caution": "Some of these results are doubtful; see the notes after them.", "values": {"electron_mass_mₑ": 2.8, "electron_masses_by_direction_mₑ": {"at 4° from a": 1.4, "along b": 5.3, "at 4° from the normal to the ab plane": 5.3}, "electron_density_of_states_mass_mₑ": 2.7, "effective_density_of_conduction_states_at_300_K_per_cm3": 1.1e+20, "conduction_bottom_at": "zone-boundary point k = (0.5, 0, 0)", "distance_to_the_next_conduction_band_eV": 0.0, "hole_mass_mₑ": 3.6, "hole_masses_by_direction_mₑ": {"along a": 1.3, "along b": 30, "normal to the ab plane": "over 50"}, "hole_density_of_states_mass_mₑ": 6.3, "effective_density_of_valence_states_at_300_K_per_cm3": 3.9e+20, "valence_top_at": "zone-boundary point k = (0.5, 0, −0.5)", "distance_to_the_next_valence_band_eV": 0.0}, "structure": {"cell": {"a": 5.099, "b": 9.033, "c": 11.977, "beta": 101.92}, "sites": [["C", "2a", -0.0024, 0, 0.1021], ["C", "2a", 0.0489, 0.6079, 0.8037], ["C", "2a", 0.0537, 0.0758, 0.3906], ["C", "2a", 0.1153, 0.5277, 0.7039], ["C", "2a", 0.1616, 0.3692, 0.9101], ["C", "2a", 0.2015, 0.5306, 0.2277], ["C", "2a", 0.2514, 0.1763, 0.3577], ["C", "2a", 0.2665, 0.7193, 0.8547], ["C", "2a", 0.3053, 0.4081, 0.7265], ["C", "2a", 0.3143, 0.3283, 0.8324], ["C", "2a", 0.3748, 0.6615, 0.2315], ["C", "2a", 0.4549, 0.361, 0.6521], ["C", "2a", 0.477, 0.1987, 0.8458], ["H", "2a", -0.0045, 0.5637, 0.2282], ["H", "2a", 0.1582, 0.2973, 0.9823], ["H", "2a", 0.2013, 0.4662, 0.1511], ["H", "2a", 0.2055, 0.7806, 0.9237], ["H", "2a", 0.2742, 0.4622, 0.3029], ["H", "2a", 0.2955, 0.7961, 0.7878], ["H", "2a", 0.456, 0.6625, 0.8866], ["H", "2a", 0.4561, 0.4102, 0.57], ["H", "2a", 0.4819, 0.1271, 0.9187], ["O", "2a", 0.1514, 0.0362, 0.0398], ["O", "2a", 0.1917, 0.1892, 0.2423], ["O", "2a", 0.3791, 0.7448, 0.3268], ["O", "2a", 0.4424, 0.237, 0.4161], ["Cl", "2a", 0.0783, 0.0235, 0.5286]], "relaxed_in": "r²SCAN+rVV10", "starting_structure": "a measured one from the Crystallography Open Database"}, "ground_state": {"method": "r²SCAN+rVV10", "program": "dft", "energy_above_hull_meV_per_atom": 291, "magnetic_order": "none"}, "notes_on_the_results": {"notes": ["Holes, whose edge lies at the zone-boundary point k = (0.5, 0, −0.5): 1.28 mₑ along a, 29.9 along b and 99 normal to the ab plane, with a harmonic mean of 3.63. Their density-of-states mass, with all bands and valleys, is 6.25 mₑ. At the edge's own wavevector, the next band lies 0.07 eV lower. Among the states within 0.1 eV of the edge, that vertical distance falls to zero.", "The remaining notes are on the crystal's structure and ground state.", "Its volume ends 8% smaller than in the measured structure from which it began. The calculation leaves out thermal and zero-point expansion."], "on_the_method": {"known_error": "We have no test on crystals of molecules or on bands as narrow as its holes', whose masses depend strongly on the functional, and whose real carriers often hop as small polarons."}}, "run_times": {"this_property": ["r²SCAN+rVV10 single point with band energies, 5 runs (54 atoms, 20 k-points): from 40 s (bands at 38 k-points) to 2.0 min (bands at 320 k-points) on 16 vCPUs, summing to 6.8 min.", "BoltzTraP2, band interpolation and Boltzmann transport (54 atoms, 6 bands, 371 irreducible k-points): 3 s on 4 vCPUs (AMD EPYC).", "Together these used 1.8 vCPU-hours."]}}